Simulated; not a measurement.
{"formula": "BaCuAs", "space_group": "I4_1md", "property": "refractive index and optical absorption", "method": {"name": "r²SCAN+rVV10 by independent particles, moved to HSE06's gap, without excitons, local fields, phonons or spin–orbit coupling", "program": "dft", "known_error": "In our tests on 54 crystals with direct gaps over 1.2 eV, it missed the refractive index measured below the gap by 3% on average, while Abbe numbers were about a quarter too high, and absorption near the edge was often only half the measured."}, "notes": ["The onsets share the error of HSE06's gap. In our tests on 80 compounds of Cu or Ag, HSE06 missed the measured gap by 0.35 eV on average, and was usually too narrow."], "caution": "Some of these results are doubtful; see the notes after them.", "structure": {"cell": {"a": 4.437, "c": 14.918}, "sites": [["Ba", "4a", 0, 0, 0], ["Cu", "4a", 0, 0, 0.4145], ["As", "4a", 0, 0, 0.582]], "relaxed_in": "r²SCAN+rVV10", "starting_structure": "a calculated one from the Alexandria database"}, "values": {"refractive_index_at_long_wavelengths": 3.47, "electronic_permittivity": 12.1, "refractive_index_at_589_nm": 4.23, "refractive_index_at_589_nm_by_polarisation": {"across c": 4.07, "along c": 4.6}, "birefringence_at_long_wavelengths": 0.34, "birefringence_at_589_nm": 0.531, "abbe_number": null, "onset_of_direct_absorption_at_1_per_μm_eV": 0.77, "onset_above_band_gap_eV": 0.06, "onset_of_direct_absorption_at_10_per_μm_eV": 1.76, "direct_absorption_at_589_nm_per_μm": 29, "efficiency_of_an_ideal_solar_cell_0.5_μm_thick_by_direct_absorption_percent": 21.6}, "ground_state": {"method": "r²SCAN+rVV10", "program": "dft", "energy_above_hull_meV_per_atom": 42, "magnetic_order": "none"}, "notes_on_the_results": {"notes": ["Every transition is moved up by 0.48 eV, which makes the least direct gap 0.74 eV, as in HSE06. The band gap in HSE06 is 0.72 eV, and without phonons nothing is absorbed between the two.", "The transition across r²SCAN+rVV10's least direct gap, at Γ, is allowed: its Kane energy 2|p|²/m is 1.37 eV, as a mean over polarisations (0.00 across c and 4.1 along c).", "Some polarisation reaches 1 per μm at 0.74 eV, and at 1.16 eV all of them do, a spread of 0.42 eV. By axis, it is first reached at 1.16 eV across c and 0.74 eV along c.", "Up to 8 eV, the mean ε₂, smoothed by 0.1 eV, has peaks of 15 at 2.4 eV and 11 at 3.9 eV.", "Light of 589 nm lies above the direct gap, so the index there is the real part of a complex one, which we haven't tested and which can change fast with the wavelength. The mean index doesn't rise from 656 nm to 486, where it is 4.44 and 3.56, so it has no Abbe number.", "Sunlight (AM1.5G) offers 59.8 mA/cm² above the band gap of 0.72 eV, of which a film 500 nm thick on a mirror, with no reflection at its front, absorbs 53.7. With only the radiative loss of a perfect absorber with that gap, a film's efficiency would be 21.6%. That is as uncertain as the absorption near the edge.", "The shift exceeds the gap that it corrects, so the strength of the absorption near the edge is uncertain.", "The remaining notes are on the crystal's structure and ground state.", "The crystal lies 42 meV per atom above another structure of this formula, one from the Materials Project in space group P6_3/mmc.", "In r²SCAN+rVV10, a gap as narrow as this crystal's is often half the real one, or less."]}, "run_times": {"this_property": ["HSE06 single point with band energies, 2 runs (6 atoms, 147 k-points): 26 s (bands at 3 k-points) and 28 s (bands at 4 k-points) on 16 vCPUs (Intel Xeon).", "r²SCAN+rVV10 single point with independent-particle optics (6 atoms, 243 k-points, 82 bands, k·p interpolation between the k-points): 24 s on 4 vCPUs (AMD EPYC).", "r²SCAN+rVV10 single point with independent-particle optics (6 atoms, 243 k-points, 1 k-point for the optics, 19 empty bands): 15 s on 4 vCPUs (AMD EPYC).", "Together these used 17 vCPU-minutes."]}}